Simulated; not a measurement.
{"formula": "Mg4Sb2O", "space_group": "I4/mmm", "property": "effective masses", "method": {"name": "r²SCAN without spin–orbit coupling or phonons, as the bare bands' conductivity masses, averaged over each edge's carriers at 300 K", "program": "The DFT code and BoltzTraP2 26.3.1", "known_error": "In our tests against HSE06 with spin–orbit coupling, r²SCAN's mean masses were 8% off for the electrons of 12 semiconductors and 13% off for the holes of nine, which were mostly too light."}, "notes": ["A carrier's mass is the harmonic mean over directions.", "The distance to the next band is the least at one k-point, among the states within 0.1 eV of the edge.", "Coordinates of k are in the reciprocal axes of the conventional cell."], "caution": "The crystal's structure or ground state is in some doubt; see the notes after the results.", "values": {"electron_mass_mₑ": 0.26, "electron_masses_by_direction_mₑ": {"in the ab plane": 0.34, "along c": 0.18}, "electron_density_of_states_mass_mₑ": 0.48, "effective_density_of_conduction_states_at_300_K_per_cm3": 8.4e+18, "conduction_bottom_at": "zone-boundary point k = (0.5, 0.5, 0)", "distance_to_the_next_conduction_band_eV": 1.69, "hole_mass_mₑ": 0.37, "hole_masses_by_direction_mₑ": {"in the ab plane": 0.71, "along c": 0.19}, "hole_density_of_states_mass_mₑ": 1.2, "effective_density_of_valence_states_at_300_K_per_cm3": 3.2e+19, "valence_top_at": "near k = (0.18, 0.18, 0)", "distance_to_the_next_valence_band_eV": 0.68}, "structure": {"cell": {"a": 4.317, "c": 14.433}, "sites": [["Mg", "4c", 0, 0.5, 0], ["Mg", "4e", 0, 0, 0.1559], ["Sb", "4e", 0, 0, 0.356], ["O", "2a", 0, 0, 0]], "relaxed_in": "r²SCAN", "starting_structure": "a calculated one from the Alexandria database"}, "ground_state": {"method": "r²SCAN", "program": "dft", "energy_above_hull_meV_per_atom": 102, "magnetic_order": "none"}, "notes_on_the_results": {"notes": ["The remaining notes are on the crystal's structure and ground state.", "Without spin–orbit coupling, a narrow gap in r²SCAN of a compound of Sb, Te, Hg or Tl can be too wide as well as too narrow."]}, "run_times": {"this_property": ["r²SCAN single point with band energies, 3 runs (7 atoms, 147 k-points): from 5 s (bands at 1 k-point) to 15 s (bands at 201 k-points) on 4 vCPUs (AMD EPYC), summing to 28 s.", "r²SCAN single point with band energies, 4 runs (7 atoms, 147 k-points): from 5 s to 9 s (both of those: bands at 320 k-points) on 16 vCPUs (AMD EPYC), summing to 27 s.", "BoltzTraP2, band interpolation and Boltzmann transport (7 atoms, 4 bands, 713 irreducible k-points): 29 s on 4 vCPUs (AMD EPYC).", "Together these used 11 vCPU-minutes."]}}